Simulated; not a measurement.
{"formula": "Sc4In2O9", "space_group": "P-3c1", "property": "electronic permittivity and Born charges", "method": {"name": "HSE06 perturbation theory, with the ions held, on the structure from r²SCAN", "program": "dft", "known_error": "In our tests of HSE06 on 19 crystals without moments, the electronic permittivity was typically 2% from the measured one, and at worst 35% too low."}, "notes": ["Those differ slightly, which adds to the error of any difference between the runs, and can by itself fail a check.", "The indices and the reflectance, at normal incidence, hold well below the gap and above the vibrations, and the polarisability is by Clausius and Mossotti's relation. A single permittivity is a mean over directions, and the single index and the reflectance follow from the mean electronic permittivity. The principal indices are listed lowest first, and the birefringence is their spread.", "Tensors have x along a and y in the plane of a and b, and a Born tensor is that of the atom at its site's listed position, with a row for each direction of the field. An element's sites are numbered in the structure's order.", "The structure's stability wasn't tested in HSE06.", "The remaining notes are on the crystal's structure and ground state.", "The gap in r²SCAN is typically 20 to 30% too narrow, by our tests."], "caution": "Some of these results are doubtful; see the notes after them.", "structure": {"cell": {"a": 5.382, "c": 14.412}, "sites": [["Sc", "4d", "1/3", "2/3", 0.022], ["Sc", "4d", "1/3", "2/3", 0.3116], ["In", "4c", 0, 0, 0.1426], ["O", "6f", 0.3069, 0, 0.25], ["O", "12g", 0.0339, 0.3764, 0.9177]], "relaxed_in": "r²SCAN", "starting_structure": "a calculated one from the Alexandria database"}, "values": {"electronic_permittivity": 4.03, "refractive_index": 2.01, "principal_refractive_indices": [1.971, 2.027, 2.027], "birefringence": 0.056, "reflectance_below_the_gap": 0.112, "electronic_polarisability_Å3_per_formula_unit": 21.7, "electronic_permittivity_tensor": [[4.11, 0, 0], [0, 4.11, 0], [0, 0, 3.89]], "born_charges_e": [{"site": "Sc1", "mean": 3.77, "tensor": [[3.88, -0.06, 0], [0.06, 3.88, 0], [0, 0, 3.55]]}, {"site": "Sc2", "mean": 3.81, "tensor": [[3.89, -0.04, 0], [0.04, 3.89, 0], [0, 0, 3.66]]}, {"site": "In", "mean": 3.42, "tensor": [[3.47, 0.07, 0], [-0.07, 3.47, 0], [0, 0, 3.32]]}, {"site": "O1", "mean": -2.45, "tensor": [[-2.51, 0, 0], [0, -2.55, 0.67], [0, 0.79, -2.28]]}, {"site": "O2", "mean": -2.44, "tensor": [[-2.57, -0.26, 0.52], [-0.26, -2.4, -0.21], [0.59, -0.23, -2.37]]}]}, "ground_state": {"method": "r²SCAN", "program": "dft", "energy_above_hull_meV_per_atom": 45, "magnetic_order": "none"}, "notes_on_the_results": {"notes": ["The field's k-mesh was a little too coarse. So HSE06's response is corrected by two thirds of the change that r²SCAN shows from that mesh to a converged one, since HSE06's electronic permittivity changed by about that share in our tests. Uncorrected, the mean electronic permittivity is 4.02."]}, "run_times": {"this_property": ["HSE06 single point (30 atoms, 9 k-points): 15 s on 16 vCPUs (AMD EPYC).", "HSE06 DFPT permittivity and Born charges with their ground state (30 atoms, 9 k-points): 5.7 min on 16 vCPUs (AMD EPYC).", "r²SCAN DFPT permittivity and Born charges with their ground state (30 atoms, 9 k-points): 33 s on 16 vCPUs (AMD EPYC).", "r²SCAN DFPT permittivity and Born charges with their ground state (30 atoms, 36 k-points, further k-points of its own for the field's response): 4 s on one H100 GPU.", "Together these used 1.7 vCPU-hours and 4 s of an H100."]}}